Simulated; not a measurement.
{"material": "amorphous Zn₆₀In₄₀ oxide", "family": "amorphous oxide semiconductors", "design": {"base": "In", "second": "Zn", "second_percent": 60, "third": null, "third_percent": 0, "fourth": null, "fourth_percent": 0}, "nominal_atomic_percent": {"In": 18.18, "O": 54.55, "Zn": 27.27}, "method": "One cell of this glass, which learned potentials quenched from the melt and DFT then relaxed. One cell's values scatter about the glass's. Springs kept the hot anions from pairing. So fast a quench leaves more disorder than a real glass has, and the composition may really crystallise or unmix. VASP then calculated the cells in r²SCAN+rVV10 at one k-point, without spin. A learned potential proposes how the ions follow a strain or a field, and directions in which it slides are pinned. That can leave one cell's modulus a fifth too high. The moduli are Voigt's averages, an upper bound. Neighbours are counted within 1.32 times the cation's usual distance to its three nearest anions, and their means are over the cations. The mean bond length averages each kind of bond's median. The formation energy is from the elements' crystals and molecules, with no correction. The electrons' responses are plain r²SCAN's. The spectrum is of independent electrons on a finer mesh, with the empty bands raised by HSE06's shift. Tauc's line is fitted where α is 30,000 to 200,000 per cm, and no gap is given where it ends well below the cells' lowest transitions. The index is at 633 nm, from ε∞ in a finite field, with that spectrum's dispersion.", "check_against_measurements": {"summary": "Against measurements on dense films and bulk glasses of oxides and oxynitrides, this method's mean error, and its root-mean-square error in a change, were: density 1% low and 5% (45 cases); Young's modulus 18% low and 21% (29 cases); index 1% high and 3% (34 cases); dielectric constant κ 3% low and 37% (76 cases); Tauc gap 13% low and 23% (31 cases, and 1 with no value). Over amorphous materials of all sorts, they were 1% high and 2% for 50 bond lengths, and 1% high and 13% for 53 coordination numbers. No formation energy or thermal conductivity was compared.", "properties": {"density": {"bar": "met", "least_change_taken_as_resolved": "12%"}, "Young's modulus": {"bar": "missed, with an error in a change of 21% (23% among films), against a bar of 11% and 64% for predicting no change", "least_change_taken_as_resolved": "26%"}, "refractive index": {"bar": "missed, with an error in a change of 4.1% among films, against a bar of 3.5% and 19% for predicting no change", "least_change_taken_as_resolved": "7%"}, "dielectric constant κ": {"bar": "missed, with an error in a change of 37% (45% among films), against a bar of 15% and 90% for predicting no change", "least_change_taken_as_resolved": "57%"}, "mean bond length": {"bar": "missed, with an error in a change of 2.7% among films, against a bar of 2% and 22% for predicting no change", "least_change_taken_as_resolved": "4%"}, "mean coordination number": {"bar": "missed, with an error in a change of 13% (15% among films), against a bar of 10% and 69% for predicting no change", "least_change_taken_as_resolved": "17%"}}}, "atoms_in_the_cell": {"In": 18, "O": 54, "Zn": 27}, "density_g_per_cm3": 6.28, "youngs_modulus_gpa": 93.772, "mean_coordination": 4.733, "mean_bond_length_angstrom": 2.059, "formation_energy_ev_per_atom": -1.652, "bulk_modulus_gpa": 113.927, "shear_modulus_gpa": 34.404, "failures": [], "structure_from_the_learned_potential": {"cubic_cell_side_angstrom": 10.833, "positions_angstrom": {"In": [[7.34, 1.21, 0.308], [5.87, 0.282, 7.02], [7.465, 2.524, 5.472], [2.193, 0.505, 8.274], [1.432, 0.543, 2.462], [0.686, 2.449, 5.396], [6.969, 7.8, 2.382], [5.197, 8.015, 5.179], [0.166, 8.44, 8.254], [6.116, 4.35, 0.568], [8.015, 6.982, 10.396], [9.446, 1.713, 7.869], [6.998, 5.13, 4.332], [3.952, 2.936, 3.463], [7.914, 6.982, 7.205], [9.331, 2.73, 2.35], [3.235, 8.452, 7.315], [2.583, 5.74, 6.193]], "O": [[8.421, 6.512, 3.43], [0.727, 4.591, 5.688], [10.742, 10.246, 1.475], [9.425, 10.495, 7.189], [7.743, 4.933, 6.296], [1.734, 6.994, 7.891], [3.254, 4.266, 7.536], [4.623, 6.846, 7.004], [0.696, 10.354, 9.463], [5.662, 3.904, 9.393], [5.811, 9.205, 3.406], [9.738, 9.389, 4.434], [9.3, 3.812, 8.464], [0.859, 2.029, 7.571], [4.419, 9.832, 6.038], [0.894, 7.833, 10.431], [7.94, 0.701, 2.265], [1.461, 9.692, 6.952], [3.427, 7.598, 2.118], [0.008, 4.265, 2.454], [7.163, 2.067, 7.529], [4.545, 0.868, 3.198], [9.433, 5.703, 0.302], [7.847, 3.405, 3.612], [6.438, 9.833, 8.494], [10.675, 1.421, 3.59], [6.412, 6.378, 0.863], [2.93, 7.575, 5.176], [5.646, 6.52, 3.764], [8.768, 0.671, 9.762], [4.709, 4.235, 2.011], [7.042, 0.46, 5.225], [9.904, 6.888, 6.494], [1.937, 10.001, 3.962], [2.953, 4.837, 4.117], [7.816, 3.189, 0.683], [1.121, 4.473, 10.128], [7.207, 8.285, 5.823], [4.165, 1.386, 7.518], [5.56, 8.944, 0.667], [2.455, 2.333, 1.936], [5.452, 3.356, 5.061], [0.4, 6.985, 3.272], [9.522, 2.668, 5.955], [9.002, 8.107, 8.865], [2.709, 1.965, 5.055], [5.358, 1.056, 10.621], [2.774, 1.973, 9.781], [3.778, 6.203, 10.021], [2.859, 10.409, 1.146], [8.557, 8.378, 1.105], [3.423, 9.649, 9.072], [10.468, 2.364, 0.547], [6.995, 6.061, 8.795]], "Zn": [[1.88, 6.236, 9.801], [4.011, 5.893, 2.842], [9.814, 4.732, 6.636], [9.439, 10.501, 2.896], [1.062, 5.145, 3.787], [9.786, 7.371, 4.618], [3.595, 1.346, 0.651], [2.062, 8.019, 3.471], [2.087, 9.36, 10.561], [10.44, 8.388, 0.869], [9.812, 5.945, 2.131], [4.575, 7.311, 0.406], [8.322, 9.873, 5.723], [0.532, 9.825, 5.328], [3.498, 0.129, 4.752], [8.313, 9.912, 8.728], [6.364, 0.282, 3.396], [4.868, 5.643, 8.542], [4.03, 2.955, 6.338], [4.639, 2.33, 9.164], [1.25, 3.512, 0.993], [7.322, 4.021, 8.253], [1.869, 3.421, 8.697], [9.921, 4.076, 10.266], [4.306, 9.494, 2.114], [10.522, 0.578, 10.683], [5.181, 9.94, 9.923]]}}, "structure_relaxed_by_dft": {"cubic_cell_side_angstrom": 10.748, "positions_angstrom": {"In": [[7.397, 1.391, 0.262], [5.832, 0.276, 6.942], [7.468, 2.499, 5.466], [2.173, 0.498, 8.223], [1.318, 0.515, 2.333], [0.791, 2.55, 5.436], [6.855, 7.674, 2.489], [5.116, 7.999, 5.138], [0.152, 8.352, 8.106], [6.17, 4.353, 0.534], [7.845, 7.248, 10.369], [9.442, 1.799, 7.826], [6.749, 4.983, 4.328], [3.924, 2.939, 3.45], [7.782, 7.006, 7.16], [9.376, 2.367, 2.628], [3.126, 8.448, 7.18], [2.572, 5.711, 6.096]], "O": [[8.261, 6.35, 3.53], [0.724, 4.679, 5.565], [0.068, 9.735, 1.457], [9.359, 10.548, 7.006], [7.598, 4.956, 6.289], [1.727, 6.913, 7.779], [3.229, 4.273, 7.495], [4.576, 6.826, 6.94], [0.674, 10.185, 9.287], [5.674, 3.878, 9.312], [5.707, 9.171, 3.357], [9.604, 9.273, 4.269], [9.223, 3.905, 8.396], [0.88, 2.077, 7.559], [4.364, 9.811, 5.971], [0.894, 7.67, 10.286], [7.962, 0.672, 2.185], [1.389, 9.697, 6.77], [3.334, 7.534, 2.001], [10.655, 4.086, 2.437], [7.149, 2.034, 7.503], [4.54, 0.918, 3.079], [9.389, 6.025, 0.408], [7.815, 3.339, 3.567], [6.4, 9.761, 8.43], [0.013, 1.24, 3.938], [6.391, 6.353, 0.896], [2.893, 7.535, 5.082], [5.518, 6.486, 3.766], [8.792, 0.738, 9.663], [4.934, 4.212, 2.133], [6.955, 0.5, 5.131], [9.799, 6.909, 6.453], [1.955, 9.948, 3.85], [2.909, 4.814, 4.005], [8.039, 3.353, 0.584], [0.959, 4.396, 10.097], [7.107, 8.305, 5.768], [4.156, 1.365, 7.528], [5.541, 8.84, 0.576], [2.461, 2.364, 1.977], [5.442, 3.35, 5.07], [0.352, 6.948, 3.054], [9.492, 2.796, 5.924], [8.905, 8.142, 8.784], [2.787, 2.0, 5.083], [5.401, 1.119, 10.603], [2.753, 1.975, 9.767], [3.758, 5.942, 10.036], [2.858, 10.347, 1.068], [8.446, 8.4, 1.327], [3.377, 9.554, 8.983], [10.664, 1.729, 1.054], [6.91, 6.139, 8.815]], "Zn": [[1.888, 6.139, 9.698], [3.958, 5.862, 2.721], [9.72, 4.807, 6.544], [9.157, 9.849, 2.459], [1.036, 5.142, 3.599], [9.733, 7.318, 4.535], [3.646, 1.375, 0.758], [2.003, 8.029, 3.404], [2.013, 9.216, 10.51], [10.551, 7.709, 1.15], [9.309, 5.449, 2.227], [4.526, 7.249, 0.324], [8.271, 9.847, 5.553], [0.405, 10.138, 5.134], [3.467, 0.153, 4.635], [8.275, 9.956, 8.541], [6.337, 0.31, 3.286], [4.839, 5.639, 8.471], [4.046, 2.934, 6.369], [4.608, 2.333, 9.15], [1.15, 3.316, 0.929], [7.25, 4.051, 8.143], [1.886, 3.432, 8.691], [9.697, 4.45, 10.14], [4.252, 9.41, 2.036], [10.385, 0.186, 10.667], [5.11, 9.942, 9.834]]}}, "run_times": ["melt and quench on the learned potential PET-MAD-S 1.6, 6 runs (99 atoms): 2,056 to 3,878 s each on 16 vCPUs (AMD EPYC, Intel Xeon).", "r²SCAN+rVV10 relaxation in VASP, 6 runs (99 atoms): 710 to 2,704 s each on 16 vCPUs (AMD EPYC, Intel Xeon).", "r²SCAN response to a field in VASP, 4 runs (99 atoms): 1,694 to 2,965 s each on 16 vCPUs (AMD EPYC, Intel Xeon).", "r²SCAN+rVV10 force constants in VASP, 4 runs (99 atoms): 1,509 to 2,227 s each on 16 vCPUs (AMD EPYC, Intel Xeon).", "r²SCAN+rVV10 elastic constants in VASP, 6 runs (99 atoms): 1,899 to 3,127 s each on 16 vCPUs (AMD EPYC, Intel Xeon).", "HSE06 levels in VASP, 4 runs (99 atoms): 244 to 322 s each on 16 vCPUs (AMD EPYC, Intel Xeon).", "r²SCAN optical spectrum in VASP, 4 runs (99 atoms): 1,388 to 2,127 s each on 16 vCPUs (AMD EPYC, Intel Xeon).", "r²SCAN response to a field in VASP (again, by damped steps, as the Born charges had missed their sum rule) (99 atoms): 6,464 s on 16 vCPUs (AMD EPYC)."]}